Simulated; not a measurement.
{"material": "amorphous Fe₇₂B₂₃Al₅", "nominal_atomic_percent": {"Al": 5.0, "B": 23.0, "Fe": 72.0}, "how_its_cells_were_made": "The learned potential PET-OMat-S 1.0 cooled 4 melts of about 100 atoms (starting temperature 2300 to 2600 K) at 64 to 73 K/ps, with its pressure corrected to DFT's, to 45% of their starting temperature, and then to 300 K in a few ps. VASP, in r²SCAN at one k-point, with collinear spin from a ferromagnetic start, then relaxed each glass's atoms and volume at 0 K. So fast a quench leaves more disorder than a real glass has, and the composition may really crystallise or unmix.", "cell": "Number 1 of 4. One cell's values scatter about the glass's.", "atoms_in_the_cell": {"Al": 5, "B": 23, "Fe": 72}, "structure": {"method": "A learned potential's quench, relaxed in r²SCAN by VASP.", "cubic_cell_side_angstrom": 10.146, "positions_angstrom": {"Al": [[2.57, 9.99, 7.01], [2.33, 6.66, 8.3], [9.16, 5.92, 0.82], [0.62, 2.34, 3.96], [7.58, 2.66, 4.17]], "B": [[4.02, 4.14, 3.14], [7.97, 3.43, 7.99], [4.88, 6.08, 8.45], [3.14, 2.86, 0.25], [8.85, 7.35, 7.83], [9.08, 4.08, 3.29], [1.91, 3.17, 8.79], [5.62, 1.44, 4.78], [0.45, 6.52, 5.15], [5.23, 7.18, 1.28], [5.76, 9.77, 4.46], [0.56, 8.7, 2.4], [5.97, 8.79, 7.69], [9.59, 1.53, 9.96], [6.02, 6.52, 4.18], [8.94, 9.09, 5.33], [5.22, 1.7, 8.31], [1.9, 9.11, 1.4], [1.94, 5.5, 5.42], [6.4, 5.88, 5.78], [1.82, 9.39, 5.0], [6.8, 2.3, 1.48], [3.57, 6.76, 2.16]], "Fe": [[5.15, 0.26, 6.62], [2.18, 4.44, 7.16], [0.36, 8.38, 6.87], [3.88, 4.22, 8.95], [4.2, 2.79, 6.64], [1.08, 4.96, 9.69], [8.57, 6.94, 5.75], [6.02, 4.43, 7.63], [6.59, 2.81, 9.45], [7.79, 7.79, 9.64], [8.77, 8.59, 1.61], [7.17, 6.88, 2.02], [7.86, 0.73, 0.55], [4.3, 0.27, 2.85], [2.68, 0.73, 0.68], [6.36, 5.54, 10.05], [9.15, 2.18, 1.95], [7.56, 8.42, 3.87], [5.45, 4.12, 4.9], [8.46, 5.43, 8.64], [5.96, 8.03, 5.65], [8.78, 3.49, 10.07], [10.14, 4.49, 5.09], [7.52, 0.42, 5.36], [1.57, 2.31, 6.44], [1.72, 0.29, 3.15], [4.16, 5.59, 6.52], [5.32, 2.57, 3.05], [5.14, 8.07, 3.18], [8.5, 1.45, 8.22], [3.8, 8.69, 1.04], [0.52, 4.3, 2.13], [6.79, 0.59, 2.86], [9.37, 9.52, 9.02], [5.08, 1.26, 0.63], [4.17, 7.91, 7.35], [0.89, 1.1, 8.48], [9.16, 2.38, 6.14], [1.63, 6.05, 3.44], [5.34, 5.49, 2.46], [3.81, 6.25, 0.12], [2.95, 2.45, 2.38], [0.13, 7.33, 9.31], [0.22, 5.88, 7.16], [2.52, 8.23, 3.21], [7.51, 5.21, 4.05], [9.39, 6.3, 3.26], [3.84, 9.08, 5.01], [0.22, 0.38, 5.79], [0.28, 0.1, 0.95], [9.31, 0.19, 3.41], [6.73, 6.8, 7.57], [2.75, 4.69, 1.54], [0.26, 8.31, 4.3], [5.47, 7.79, 9.47], [4.33, 9.76, 8.98], [1.98, 9.0, 9.34], [6.64, 2.28, 6.7], [7.93, 9.11, 7.15], [6.61, 0.22, 8.81], [7.52, 4.2, 1.86], [4.99, 3.66, 1.0], [2.28, 7.45, 5.8], [3.22, 1.66, 8.64], [2.71, 3.77, 4.63], [1.55, 7.04, 1.1], [10.13, 3.53, 7.96], [6.25, 9.15, 1.16], [3.84, 6.16, 4.22], [7.99, 4.51, 6.26], [1.06, 2.59, 0.46], [3.16, 1.34, 4.85]]}}, "density": {"method": "The volume that VASP's r²SCAN gave after the learned potential's quench.", "known_error": "Against 31 measured amorphous metals it was 3% high on average, and its root-mean-square error in a change was 9%.", "g_per_cm3": 7.0}}